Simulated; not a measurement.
{"material": "amorphous HfAl₂O₅", "defect": "Cd in place of Hf", "method": "These results are calculated by density functional theory, in the hybrid HSE06 unless a key names another functional. The film is modelled by 6 periodic cells, with no surface, which were chosen from 8 for a low energy and a wide gap. First the learned potential PET-MAD-S 1.6 quenched them from the melt at about 70 K/ps, with springs to keep hot anions from pairing. r²SCAN then aged each by keeping whichever of over 100 local disturbances lowered it, and r²SCAN+rVV10 relaxed it to zero stress. Plain r²SCAN then relaxed its atoms once more. Each site is a random Hf atom of a cell. The film only relaxes about the defect, and isn't melted or annealed with it, so an impurity that was there during growth may be bonded otherwise. Our plane-wave PAW DFT code relaxed each charge at fixed volume and spin, first in r²SCAN (500 eV) from distorted starts and from the neighbouring charges' structures, and then in HSE06 (450 eV) from the best of those, at the k-point (¼, ¼, ¼), with Γ too for the band edges. Spin–orbit coupling and zero-point motion are left out. Charged cells have Kumagai and Oba's correction, and vertical levels that of Gake et al., both in our own code, with the film's dielectric constants from perturbation theory in r²SCAN, at Γ in one to three of its cells.", "known_error": "In our tests, mostly on vacancies, H and main-group guests in oxides and nitrides, a site's thermodynamic level in HSE06 moved by 0.05 eV in VASP at the same structures (root mean square), by 0.2 in a cell four times as large, and by 0.2 with 60% more starts, which moved a mean of six sites by 0.1. Most hardly moved, and a few by 1 eV or more. Those starts moved HSE06's vertical levels by 0.4 eV, and formation energies in both HSE06 and r²SCAN by 0.2, apart from two sites in Si₃N₄. Where we compared them, HSE06's gaps of such cells lay from about 1.5 eV under measured ones (SiO₂ and AlN) to about 1 over (Nb₂O₅), so whether a level near an edge is in a real film's gap isn't settled.", "check_against_measurements": "In HSE06, eleven vertical levels in amorphous oxides were 0.9 eV from measured absorption, photoemission and detrapping energies (root mean square), which misses our bar of 0.6, though an absorption also has the attraction that these leave out. The error in a change was 1.2 eV, against 2.1 for predicting none. HSE06's thermodynamic levels in two silicate glasses failed against redox potentials in melts: under 80% of pairs were in order, and changes were worse than predicting none. A melt compensates each charge and these cells don't, and the errors follow the defect's charge, by about 1 eV for each unit.", "definitions": "A level is the Fermi level at which two relaxed charges are equal in energy, whatever barrier lies between them. A vertical level keeps the atoms of its first charge, and has no attraction between electron and hole. Each method's edges are its own highest filled and lowest empty levels of the same cell with nothing added. They can be tail states, and they and the film's own traps can lie on the miscoordinated atoms that a fast quench leaves. U is the level at which a charge gains an electron less that at which it loses one. It is given only at sites where every carrier is on or beside the defect, and the spin on the Cd changes in both steps with no bond between anions made or broken, so its mean needn't be the difference of the mean levels. A carrier counts as spread if under about half of it lies in a sphere of 15 atoms' volume. So small a cell can't hold a shallow, hydrogen-like state. A state with no unpaired electron is spin-restricted. Each method has its own state of each charge, which is the lowest that it found, except that one with a spread carrier has to be 0.7 eV lower to count, and one with a carrier trapped elsewhere 0.5 eV. Charges that weren't tried can be lower, as the film itself can trap further carriers. A bond is any contact within 0.45 Å of the covalent radii's sum that no third atom bridges at over 80°. Formation energies have the Fermi level at the method's own valence edge, and exchange atoms with hcp Cd and hcp Hf. They leave out what the glass itself gained, where undoing the defect shows a gain. If the Cd held all the change, its formal valence would be the charge plus 4. An atom's spin or share is that in its Voronoi cell.", "charges_tried": ["0", "−1", "−2"], "site": "1 of 6", "place_angstrom": [1.98, 3.88, 2.41], "bonds_of_the_Hf_that_was_there_in_r2scan": "O at 2.05, O at 2.06, O at 2.07, O at 2.10, O at 2.11, O at 2.21 Å", "the_host_cells_atoms_by_number_of_bonds_in_r2scan": {"Al": {"4": 7, "5": 19, "6": 2}, "Hf": {"5": 1, "6": 4, "7": 8, "8": 1}, "O": {"2": 2, "3": 48, "4": 20}}, "structure_before_relaxing_made_from_the_r2scan_host": {"lattice_angstrom": [[10.701, 0.429, -0.087], [0.432, 10.55, 0.058], [-0.091, 0.06, 11.03]], "positions_angstrom": {"Al1": [8.18, 1.33, 3.96], "Al2": [1.84, 8.14, 5.42], "Al3": [6.03, 7.65, 1.26], "Al4": [7.5, 6.1, 3.25], "Al5": [4.05, 1.26, 1.24], "Al6": [1.04, 1.0, 4.58], "Al7": [5.02, 3.07, 10.17], "Al8": [5.67, 1.06, 7.17], "Al9": [3.54, 5.79, 11.49], "Al10": [9.41, 4.62, 0.32], "Al11": [4.93, 4.91, 3.36], "Al12": [7.87, 7.43, 9.69], "Al13": [9.04, 1.75, 6.68], "Al14": [6.92, 3.25, 7.72], "Al15": [5.75, 8.58, 8.24], "Al16": [3.57, 0.97, 8.9], "Al17": [7.53, 7.32, 6.59], "Al18": [1.52, 2.68, 6.97], "Al19": [4.56, 9.72, 5.93], "Al20": [3.55, 9.8, 3.42], "Al21": [8.38, 9.15, 2.15], "Al22": [6.75, 5.09, 10.49], "Al23": [5.56, 7.41, 4.66], "Al24": [1.27, 4.99, 5.55], "Al25": [7.17, 3.0, 2.05], "Al26": [10.53, 2.21, 2.16], "Al27": [9.54, 9.46, 4.95], "Al28": [5.02, 1.67, 4.08], "Hf29": [1.59, 10.29, 7.63], "Hf30": [3.28, 8.94, -0.15], "Hf31": [6.68, 10.73, 10.71], "Hf32": [8.6, 4.65, 5.59], "Hf33": [10.26, 10.85, 10.45], "Hf34": [10.01, 4.77, 8.39], "Hf35": [0.98, 8.99, 2.26], "Hf36": [10.34, 6.63, 2.71], "Hf37": [4.54, 4.37, 6.23], "Hf38": [2.85, 7.07, 8.22], "Hf39": [10.35, 7.93, 7.48], "Hf40": [1.39, 2.87, 10.62], "Hf41": [0.49, 6.99, 10.68], "O42": [7.77, 4.12, 0.75], "O43": [2.21, -0.12, 9.38], "O44": [5.91, 6.91, 2.87], "O45": [2.28, 8.47, 3.8], "O46": [3.92, 5.57, 7.66], "O47": [8.78, 2.19, 2.43], "O48": [4.36, 7.45, 0.81], "O49": [1.09, 3.23, 8.57], "O50": [11.25, 6.41, 8.71], "O51": [6.91, 9.18, 9.52], "O52": [6.84, 9.27, 1.28], "O53": [7.34, 1.5, 7.35], "O54": [7.25, 6.62, 4.98], "O55": [9.96, 6.26, 0.68], "O56": [0.4, 1.39, 6.24], "O57": [4.9, 4.82, 10.82], "O58": [1.22, 8.4, 8.51], "O59": [2.63, 2.28, 1.32], "O60": [0.47, 9.01, 6.15], "O61": [5.11, 2.75, 7.21], "O62": [5.61, 2.14, 0.77], "O63": [2.95, 10.68, 4.95], "O64": [8.56, 2.8, 5.08], "O65": [6.7, 4.52, 6.45], "O66": [4.15, 0.7, 2.89], "O67": [4.6, 5.9, 4.83], "O68": [1.1, 2.42, 3.57], "O69": [1.18, 7.02, 1.69], "O70": [2.02, 4.62, 0.33], "O71": [8.42, 10.05, 3.61], "O72": [3.07, 8.68, 6.64], "O73": [6.48, 3.74, 9.33], "O74": [4.26, 8.16, 9.1], "O75": [5.04, 10.22, 7.71], "O76": [9.79, 9.53, 1.17], "O77": [8.03, 0.95, 10.65], "O78": [5.19, 0.65, 5.5], "O79": [3.66, 5.06, 2.17], "O80": [6.91, 6.78, 0.01], "O81": [4.58, 10.53, 11.15], "O82": [8.78, 3.42, 7.53], "O83": [1.17, 5.21, 3.82], "O84": [10.11, 3.74, 10.13], "O85": [3.32, 2.5, 9.88], "O86": [9.06, 6.25, 7.04], "O87": [5.36, 1.34, 9.22], "O88": [10.69, 4.52, 6.23], "O89": [0.11, 0.19, 3.27], "O90": [10.96, 1.52, 0.46], "O91": [6.58, 1.87, 3.36], "O92": [1.4, 6.61, 6.29], "O93": [8.47, 5.59, 9.7], "O94": [8.94, 0.54, 5.42], "O95": [8.76, 8.59, 6.32], "O96": [2.52, 6.86, 10.29], "O97": [2.85, 9.69, 1.76], "O98": [2.57, 1.3, 7.43], "O99": [10.47, 8.35, 3.78], "O100": [6.9, 7.16, 8.23], "O101": [4.43, 3.36, 4.22], "O102": [6.62, 4.52, 2.99], "O103": [9.51, 8.24, 9.44], "O104": [2.5, 3.84, 6.05], "O105": [8.4, 7.4, 2.43], "O106": [5.84, 8.25, 6.37], "O107": [10.1, 0.73, 8.36], "O108": [1.08, 8.97, 11.05], "O109": [10.76, 3.94, 1.51], "O110": [9.09, 5.32, 3.73], "O111": [4.79, 8.92, 4.29], "Cd112": [1.98, 3.88, 2.41]}}, "gap_in_hse06_ev": 5.98, "gap_in_r2scan_ev": 4.72, "levels": [{"charges": "0/−1", "above_valence_edge_in_hse06_ev": 2.88, "below_conduction_edge_in_hse06_ev": 3.1, "above_valence_edge_in_r2scan_ev": 1.83, "notes_on_hse06": ["Here the spin changes on the atoms beside the Cd, and hardly on the Cd itself."]}, {"charges": "−1/−2", "above_valence_edge_in_hse06_ev": 1.17, "below_conduction_edge_in_hse06_ev": 4.81, "above_valence_edge_in_r2scan_ev": 0.39, "notes_on_hse06": ["Here the spin changes on the atoms beside the Cd, and hardly on the Cd itself."]}, {"charges": "0/−2", "above_valence_edge_in_hse06_ev": 2.03, "below_conduction_edge_in_hse06_ev": 3.95, "above_valence_edge_in_r2scan_ev": 1.11}], "vertical_levels": [{"from_charge": "−1", "to_charge": "−2", "above_valence_edge_in_hse06_ev": 3.75, "below_conduction_edge_in_hse06_ev": 2.23}], "states_in_hse06": [{"charge": "0", "unpaired_electrons": 0, "carriers": "on or beside the defect", "lowest_of_the_charges_tried_at_fermi_levels": "below 2.03 eV", "formation_energy_in_r2scan_ev": 8.79, "bonds_of_the_added_Cd": "O at 2.16, O at 2.21, O at 2.25, O at 2.40, O at 2.50 Å", "new_bonds_between_anions": ["O63–O68 at 1.48 Å"], "other_minima": [{"uncorrected_energy_over_this_in_hse06_ev": 1.11, "unpaired_electrons": 0}, {"uncorrected_energy_over_this_in_hse06_ev": 1.31, "unpaired_electrons": 2, "carriers": "some trapped elsewhere in the film"}, {"uncorrected_energy_over_this_in_hse06_ev": 1.57, "unpaired_electrons": 2, "carriers": "some trapped elsewhere in the film"}], "unpaired_electrons_tried_in_either_method": [0, 2], "starts": {"HSE06": 4, "r²SCAN": 21}, "largest_force_ev_per_angstrom": 0.034, "relaxed_positions_of_atoms_that_moved_over_0.15_angstrom": {"Al1": [8.22, 1.31, 3.78], "Al6": [0.05, 1.19, 4.76], "Al10": [9.46, 4.43, 0.54], "Al13": [9.12, 1.42, 7.06], "Al19": [4.71, 9.67, 6.03], "Al20": [3.46, 10.0, 3.43], "Al24": [1.38, 5.03, 5.67], "Al25": [6.97, 3.01, 1.97], "Al26": [10.13, 1.89, 1.7], "Hf32": [8.86, 4.44, 5.5], "Hf33": [10.15, 10.42, 10.33], "Hf41": [0.64, 6.65, 10.83], "O45": [2.2, 8.73, 3.87], "O46": [4.18, 5.74, 7.59], "O47": [8.41, 1.9, 2.05], "O54": [7.17, 6.77, 4.92], "O55": [10.03, 6.06, 0.85], "O56": [0.29, 1.33, 6.58], "O59": [2.51, 2.16, 1.28], "O63": [2.41, 11.07, 4.68], "O64": [9.34, 2.79, 4.47], "O65": [6.93, 4.36, 6.22], "O68": [1.7, 1.97, 4.53], "O70": [1.88, 4.76, 0.12], "O72": [3.04, 8.95, 6.55], "O77": [8.03, 0.78, 10.46], "O78": [5.01, 0.73, 5.56], "O82": [8.88, 3.25, 7.44], "O83": [1.07, 5.16, 3.99], "O86": [9.15, 6.19, 6.88], "O88": [10.84, 4.43, 6.29], "O89": [-0.15, 0.36, 3.14], "O90": [10.82, 1.21, 0.24], "O91": [6.62, 2.04, 3.59], "O92": [1.55, 6.67, 6.34], "O94": [9.08, 0.66, 5.37], "O104": [2.63, 3.95, 6.26], "O107": [9.95, 0.38, 8.29], "O108": [1.1, 8.74, 11.07], "O109": [10.65, 3.56, 1.6], "O111": [4.67, 9.05, 4.33], "Cd112": [2.12, 3.61, 2.83]}}, {"charge": "−1", "unpaired_electrons": 1, "carriers": "on or beside the defect", "formation_energy_in_r2scan_ev": 10.62, "correction_included_in_hse06_ev": 0.26, "bonds_of_the_added_Cd": "O at 2.19, O at 2.20, O at 2.24, O at 2.25, O at 2.43 Å", "atoms_with_most_spin": [{"atom": "O68", "spin": 0.88, "from_the_added_atom_angstrom": 2.3, "bonds": "Al at 1.79, Cd at 2.25 Å"}], "other_minima": [{"uncorrected_energy_over_this_in_hse06_ev": -0.14, "unpaired_electrons": 1, "carriers": "some trapped elsewhere in the film"}, {"uncorrected_energy_over_this_in_hse06_ev": 0.21, "unpaired_electrons": 1}], "unpaired_electrons_tried_in_either_method": [1], "starts": {"HSE06": 5, "r²SCAN": 14}, "largest_force_ev_per_angstrom": 0.038, "relaxed_positions_of_atoms_that_moved_over_0.15_angstrom": {"Al6": [0.53, 0.87, 4.69], "Al10": [9.42, 4.46, 0.47], "Al16": [3.55, 0.97, 9.08], "Al18": [1.64, 2.65, 7.08], "Al19": [4.7, 9.61, 6.01], "Al20": [3.37, 9.85, 3.52], "Al25": [6.99, 2.97, 1.99], "Al26": [10.24, 1.92, 1.7], "Hf33": [10.17, 10.51, 10.22], "Hf41": [0.59, 6.69, 10.78], "O47": [8.58, 2.03, 2.27], "O53": [7.37, 1.42, 7.22], "O55": [9.97, 6.08, 0.8], "O56": [0.4, 1.46, 6.47], "O59": [2.49, 2.18, 1.27], "O63": [2.52, 10.61, 5.0], "O66": [3.99, 0.75, 2.96], "O68": [0.73, 2.55, 4.12], "O70": [1.89, 4.78, 0.12], "O71": [8.31, 10.08, 3.76], "O75": [5.18, 10.13, 7.73], "O77": [8.03, 0.82, 10.46], "O83": [1.07, 5.34, 3.98], "O89": [0.2, 0.34, 2.97], "O90": [10.82, 1.3, 0.13], "O94": [9.46, 0.68, 5.1], "O99": [10.37, 8.45, 3.68], "O107": [9.99, 0.52, 8.15], "O108": [1.06, 8.78, 11.05], "O109": [10.68, 3.6, 1.48], "Cd112": [2.03, 3.75, 2.73]}}, {"charge": "−2", "unpaired_electrons": 0, "lowest_of_the_charges_tried_at_fermi_levels": "above 2.03 eV", "formation_energy_in_r2scan_ev": 11.0, "correction_included_in_hse06_ev": 0.71, "bonds_of_the_added_Cd": "O at 2.20, O at 2.20, O at 2.21, O at 2.22, O at 2.47 Å", "other_minima": [{"uncorrected_energy_over_this_in_hse06_ev": 0.41, "unpaired_electrons": 0}], "unpaired_electrons_tried_in_either_method": [0], "starts": {"HSE06": 2, "r²SCAN": 9}, "largest_force_ev_per_angstrom": 0.022, "relaxed_positions_of_atoms_that_moved_over_0.15_angstrom": {"Al6": [0.84, 0.79, 4.64], "Al10": [9.3, 4.75, 0.26], "Al13": [8.94, 1.82, 6.53], "Al26": [10.38, 2.6, 2.14], "Al27": [9.74, 9.51, 4.79], "Hf33": [10.27, 10.95, 10.69], "Hf35": [0.96, 8.83, 2.36], "Hf36": [10.43, 6.33, 2.57], "Hf40": [1.49, 3.06, 10.65], "O45": [2.36, 8.34, 3.83], "O55": [9.91, 6.39, 0.48], "O56": [0.26, 1.32, 6.32], "O68": [0.81, 2.14, 3.57], "O70": [2.0, 4.82, 0.07], "O81": [4.63, 10.51, 11.31], "O89": [-0.13, -0.32, 3.7], "O90": [10.88, 1.71, 0.64], "O94": [8.77, 0.49, 5.45], "O95": [8.9, 8.55, 6.2], "O96": [2.61, 7.0, 10.27], "O99": [10.47, 8.15, 3.72], "O105": [8.43, 7.26, 2.35], "O107": [10.22, 0.68, 8.65], "O109": [10.37, 4.3, 1.7], "Cd112": [2.37, 3.6, 2.96]}}]}